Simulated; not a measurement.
{"formula": "AlNbO4", "space_group": "C2/m", "property": "barrier to an ion's migration", "of": {"ion": "Al", "charge": 3, "mechanism": "vacancy", "path": "the easiest"}, "method": {"name": "HSE06 in a supercell, on paths from nudged elastic bands in the learned potential PET-MAD", "program": "The DFT code, with UPET 0.3.1 and ASE 3.30 for the paths", "known_error": "In our tests on 21 barriers of charged defects in insulators, nearly all of them vacancies, HSE06 missed the measured one by 0.16 eV on average and was too low in 17, where r²SCAN missed by 0.13 eV; none of those had a charge of over 2, for which supercells err more."}, "notes": ["The barrier is the least energy, above the lowest form of one isolated vacancy, at which the hops that were found join into an endless path. The energy to make the vacancy, its binding to other defects, and zero-point motion are left out.", "The potential's own values and the size corrections come from structures that the learned potential PET-MAD relaxed and DFT didn't. The potential was trained on r²SCAN, and has no notion of charge.", "Each energy has its own size correction, for the strain between the defect and its periodic copies, which the potential finds in a cell of 288 atoms. By a sum over point charges, the charge's interaction with its copies makes the barrier too high by about 1.7 eV divided by the static permittivity, which wasn't calculated.", "HSE06 samples the supercell's whole zone with one special k-point.", "Fixed settings of the search for hops, unless a run says otherwise: BFGS relaxes the defect's forms to 0.015 eV/Å or for 150 steps, whichever comes first. A band starts with 5 to 9 images between its ends, and has springs of 1 eV/Å² and the improved tangent. FIRE moves it to 0.3 eV/Å or for 25 steps, and then, with its top image climbing and looser limits for the others, to 0.04 eV/Å or for 80 steps. A band that passes a resting place is split there. A top image that hasn't settled is then moved on its own, by BFGS. A hop is given up if its ends relax to other places, if over 0.12 eV/Å is left on its top image, or if an atom jumps over 2.2 Å between images. In a larger cell BFGS relaxes each form and saddle to 0.01 eV/Å or for 110 steps, with a saddle kept from moving along its band. Any band still running 120 minutes into the search is stopped, and so is any relaxation at 180 minutes.", "Fixed settings of DFT's correction of a hop: it takes up to 10 quasi-Newton steps, which start from the potential's force constants and move no atom over 0.2 Å. They end once the next is predicted to change the energy by under 0.02 eV, or 0.06 after the last that is allowed, and that change is added. A saddle whose first forces reach 0.15 eV/Å (rms) is also tested by a step off it, if any step is left. HSE06 takes its own such steps after the semilocal functional's, from that one's geometry and force constants wherever it has settled the cell.", "The remaining notes are on the crystal's structure and ground state.", "In a wide-gap oxide of Ti, V, Nb, Ta, Mo or W, the gap in r²SCAN is typically 0 to 15% below the measured edge of absorption, by our tests."], "caution": "Some of these results are doubtful; see the notes after them.", "values": {"barrier_eV": 1.81, "path_crosses_the_crystal": "along b", "hops_calculated_in_DFT": [{"between": "two Al sites", "length_Å": 2.92, "saddle_above_the_lowest_form_eV": 1.81}, {"between": "two Al sites", "length_Å": 3.77, "direction": "along b", "saddle_above_the_lowest_form_eV": 2.28}], "neighbours_of_the_moving_ion": {"at_the_limiting_saddle": "3 O at 1.68 to 1.80 Å", "nearest_other_atom_there": "O at 2.24 Å", "nearest_O_there_had_they_not_moved": "1.32 to 1.88 Å", "nearest_O_when_it_is_on_its_lattice_site": "6 at 1.84 to 1.97 Å"}, "size_correction_in_the_barrier_eV": -0.31, "by_the_learned_potential_alone": {"barrier_eV": 1.98, "energies_along_the_limiting_hop_without_size_correction_eV": [0.0, 0.68, 1.84, 1.98, 2.29, 0.88, 0.01], "limiting_hop_bows_by_Å": 0.6}}, "structure": {"cell": {"a": 12.135, "b": 3.766, "c": 6.482, "beta": 107.77}, "sites": [["Al", "4i", 0.2021, 0, 0.3235], ["Nb", "4i", 0.1047, 0, 0.7369], ["O", "4i", 0.0572, 0, 0.3624], ["O", "4i", 0.1409, 0, 0.0265], ["O", "4i", 0.2631, 0, 0.6418], ["O", "4i", 0.3575, 0, 0.2964]], "relaxed_in": "r²SCAN", "starting_structure": "a calculated one from the Materials Project"}, "ground_state": {"method": "r²SCAN", "program": "dft", "energy_above_hull_meV_per_atom": 0, "magnetic_order": "none"}, "notes_on_the_results": {"notes": ["The supercell has 72 atoms and repeats every 9.3 Å, with the crystal's lattice held. The vacancy is made by removing Al³⁺, against a uniform background charge, so no polaron goes with it. A real vacancy may take a lower charge than that. The lattice is r²SCAN's, and HSE06's own could give another barrier. The potential has no notion of charge, so its own energies may be those of another charge.", "For comparison, r²SCAN by the DFT code puts the limiting saddle 1.88 eV above the same form of the vacancy, with the same correction for the cell's size, where HSE06 has 1.81.", "On the vacancy as r²SCAN had relaxed it, HSE06 found forces of 0.33 eV/Å (rms), and took 1 step, which moved atoms by up to 0.06 Å. On the saddle as r²SCAN had relaxed it, HSE06 found forces of 0.34 eV/Å (rms), and took 1 step, which moved atoms by up to 0.05 Å.", "In the supercell the potential has 2.29 eV for the saddle that limits its own easiest path, and on the same structures, with no atom moved, a second potential, PET-OMat, has 2.33 eV.", "The search follows a limited number of forms and hops, and can miss a lower path. Of 5 candidate hops, 2 were followed to a saddle."]}, "run_times": {"this_property": ["HSE06 single point, 10 runs: from 7 s (12 atoms, 30 k-points) to 62 s (71 atoms, 1 k-point, charged cell) on 16 vCPUs, summing to 5.3 min.", "r²SCAN single point, 20 runs: from 5 s (12 atoms, 30 k-points) to 16 s (71 atoms, 1 k-point, charged cell) on 4 vCPUs (AMD EPYC), summing to 4.6 min.", "The learned potential PET-MAD, relaxations and nudged elastic bands for a vacancy's hops (71 atoms, at least 2 paths, minima and saddles relaxed again with 287 atoms): 18 min on 16 vCPUs (AMD EPYC).", "The learned potential PET-MAD, finite-difference Hessian to precondition DFT's steps, 3 runs (71 atoms): 56 to 73 s each on 4 vCPUs (AMD EPYC), summing to 3.3 min.", "Together these used 6.8 vCPU-hours."]}}